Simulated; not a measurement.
{"formula": "AlCr5S8", "space_group": "F-43m", "property": "phonon spectrum", "method": {"name": "harmonic phonons by finite displacements in r²SCAN", "program": "The DFT code for the forces and phonopy 4.13 for the interpolation, with our own scripts for the force constants and sums", "known_error": "In our tests of r²SCAN on magnetic insulators, mostly with a U, the highest optical frequency at Γ, without any longitudinal shift, was typically 1% from the measured one and at worst 35% (17 crystals), and the entropy, which lacks the spins' part, up to 22% too low (4)."}, "notes": ["The force constants are from frozen waves at 3 distinct wavevectors, on a superlattice that is at least 14 Å across.", "The LO–TO splitting is from Born charges and ε∞ found by perturbation theory with PBEsol+U, on the crystal as relaxed in PBEsol+U, with a U of 2.8 eV on Cr, so the longitudinal modes and the highest frequency are less sure than the rest.", "The optical frequencies at Γ are without the shift of the longitudinal modes.", "The sums over the modes are given whether or not the crystal survives to each temperature, and leave out anharmonicity, thermal expansion and the spins' part.", "An instability between the calculated wavevectors could be missed, as could a weak one to a uniform strain.", "The Debye temperature is that of a Debye spectrum with the same mean frequency, and can lie far from the usual one, which rests on the sound waves.", "The dispersion's lines are in the reciprocal axes of the conventional cell, and run from Γ up to the wave that doubles the primitive cell. A point with * is interpolated, which is least sure for the lowest branches, and can make a real mode imaginary. At ζ = 0 the longitudinal modes have their shift for that direction.", "The remaining notes are on the crystal's structure and ground state.", "r²SCAN can choose the wrong magnetic order, or give one to a crystal that really has none."], "caution": "The crystal's structure or ground state is in some doubt; see the notes after the results.", "structure": {"cell": {"a": 10.056}, "sites": [["Al", "4a", 0, 0, 0], ["Cr", "4c", 0.25, 0.25, 0.25], ["Cr", "16e", 0.6222, 0.6222, 0.6222], ["S", "16e", 0.3853, 0.3853, 0.3853], ["S", "16e", 0.8683, 0.8683, 0.8683]], "relaxed_in": "r²SCAN", "starting_structure": "a calculated one from the Open Quantum Materials Database"}, "values": {"has_imaginary_modes": false, "highest_frequency_cm-1": 419, "optical_frequencies_at_gamma_cm-1": [136, 136, 136, 142, 142, 142, 175, 175, 175, 200, 200, 224, 224, 224, 237, 237, 260, 260, 260, 298, 301, 301, 301, 304, 304, 304, 310, 310, 326, 326, 326, 362, 367, 367, 367, 374, 395, 395, 395], "highest_longitudinal_frequency_at_gamma_cm-1": 411, "frequencies_at_zone_boundary_cm-1": {"L": [76, 76, 110, 110, 127, 146, 148, 148, 172, 174, 174, 188, 204, 217, 217, 235, 235, 236, 248, 248, 257, 257, 274, 277, 277, 296, 299, 299, 311, 313, 313, 326, 326, 326, 353, 362, 362, 374, 382, 394, 394, 413], "X": [93, 93, 117, 117, 144, 153, 155, 155, 157, 180, 184, 184, 186, 213, 226, 226, 226, 229, 234, 240, 264, 264, 276, 279, 279, 298, 302, 305, 307, 307, 312, 329, 329, 338, 348, 358, 362, 362, 377, 392, 392, 419]}, "dispersion_cm-1": {"(ζ, 0, 0)": {"ζ = 0": [0, 0, 0, 136, 136, 136, 142, 142, 142, 175, 175, 175, 200, 200, 224, 224, 224, 237, 237, 260, 260, 265, 298, 301, 301, 303, 304, 304, 304, 310, 310, 326, 326, 329, 362, 367, 367, 368, 374, 395, 395, 411], "ζ = 1/2*": [58, 58, 98, 129, 129, 145, 146, 147, 147, 169, 180, 180, 190, 217, 231, 237, 237, 238, 238, 251, 251, 251, 279, 288, 288, 303, 304, 307, 308, 308, 311, 327, 328, 328, 353, 366, 366, 371, 374, 393, 393, 415], "ζ = 1": [93, 93, 117, 117, 144, 153, 155, 155, 157, 180, 184, 184, 186, 213, 226, 226, 226, 229, 234, 240, 264, 264, 276, 279, 279, 298, 302, 305, 307, 307, 312, 329, 329, 338, 348, 358, 362, 362, 377, 392, 392, 419]}, "(ζ, ζ, 0)": {"ζ = 0": [0, 0, 0, 136, 136, 136, 142, 142, 142, 175, 175, 175, 200, 200, 224, 224, 224, 237, 237, 260, 260, 265, 298, 301, 301, 303, 304, 304, 304, 310, 310, 326, 326, 329, 362, 367, 367, 368, 374, 395, 395, 411], "ζ = 1/2*": [72, 84, 115, 122, 133, 136, 149, 149, 160, 165, 166, 197, 213, 213, 222, 232, 235, 237, 242, 247, 250, 258, 276, 276, 283, 297, 302, 303, 310, 312, 313, 324, 326, 332, 352, 361, 361, 375, 377, 394, 394, 413], "ζ = 1": [93, 93, 117, 117, 144, 153, 155, 155, 157, 180, 184, 184, 186, 213, 226, 226, 226, 229, 234, 240, 264, 264, 276, 279, 279, 298, 302, 305, 307, 307, 312, 329, 329, 338, 348, 358, 362, 362, 377, 392, 392, 419]}, "(ζ, ζ, ζ)": {"ζ = 0": [0, 0, 0, 136, 136, 136, 142, 142, 142, 175, 175, 175, 200, 200, 224, 224, 224, 237, 237, 260, 260, 265, 298, 301, 301, 303, 304, 304, 304, 310, 310, 326, 326, 329, 362, 367, 367, 368, 374, 395, 395, 411], "ζ = 1/4*": [46, 46, 93, 128, 128, 131, 146, 146, 149, 171, 171, 185, 208, 208, 230, 234, 234, 239, 239, 242, 258, 258, 284, 288, 288, 300, 304, 304, 310, 312, 312, 325, 325, 328, 356, 365, 365, 370, 379, 395, 395, 412], "ζ = 1/2": [76, 76, 110, 110, 127, 146, 148, 148, 172, 174, 174, 188, 204, 217, 217, 235, 235, 236, 248, 248, 257, 257, 274, 277, 277, 296, 299, 299, 311, 313, 313, 326, 326, 326, 353, 362, 362, 374, 382, 394, 394, 413]}}, "density_of_states": {"bin_width_cm-1": 25, "percent_of_modes": [0, 0, 1, 3, 4, 8, 7, 4, 6, 12, 7, 8, 12, 7, 9, 7, 2]}, "mean_frequency_cm-1": 254, "mean_frequency_by_element_cm-1": {"Al": 305, "Cr": 221, "S": 269}, "debye_temperature_of_the_mean_frequency_K": 487, "widest_gap_cm-1": 16, "branch_groups": [{"branches": 31, "range_cm-1": [0, 313], "kinetic_energy_percent": {"S": 55, "Cr": 41}}, {"branches": 3, "range_cm-1": [324, 339], "kinetic_energy_percent": {"S": 59, "Cr": 40}}, {"branches": 5, "range_cm-1": [348, 382], "kinetic_energy_percent": {"S": 77, "Cr": 23}}, {"branches": 2, "range_cm-1": [392, 395], "kinetic_energy_percent": {"Al": 54, "S": 46}}, {"branches": 1, "range_cm-1": [411, 419], "kinetic_energy_percent": {"S": 50, "Al": 48}}], "zero_point_energy_meV_per_atom": 47.3, "vibrational_free_energy_meV_per_atom": {"50 K": 47, "100 K": 46, "200 K": 35, "298 K": 15, "600 K": -87, "1000 K": -280}, "vibrational_entropy_J_per_K_mol_atoms": {"50 K": 1.1, "100 K": 5.3, "200 K": 15.4, "298 K": 23.6, "600 K": 39.8, "1000 K": 52.2}, "isochoric_heat_capacity_J_per_K_mol_atoms": {"50 K": 2.9, "100 K": 10.0, "200 K": 18.8, "298 K": 21.8, "600 K": 24.1, "1000 K": 24.6}, "isochoric_specific_heat_at_298_K_J_per_g_K": 0.561, "mean_on_site_force_constant_N_per_m": {"Al": 166, "Cr": 173, "S": 150}, "rms_displacement_along_one_axis_at_298_K_Å": {"Al": 0.08, "Cr": 0.078, "S": 0.08}, "rms_displacement_along_one_axis_at_0_K_Å": {"Al": 0.05, "Cr": 0.043, "S": 0.048}}, "ground_state": {"method": "r²SCAN", "program": "dft", "energy_above_hull_meV_per_atom": 0, "magnetic_order": "ferromagnetic"}, "notes_on_the_results": {"notes": ["The zone's boundary is listed only where a wave doubles the cell. The softest mode there has 54% of its kinetic energy on Cr and 45% on S, and moves the atoms mostly across the wavevector.", "The forces are those of its calculated ferromagnetic order at 0 K.", "The remaining notes are on the crystal's structure and ground state.", "Without a U, the gap in r²SCAN of a compound with moments on an open d shell can be several times too narrow."]}, "run_times": {"this_property": ["r²SCAN single point (14 atoms, 6×6×6 k-mesh, spin-polarised): 29 s on 4 vCPUs (AMD EPYC).", "r²SCAN single point, 24 runs (spin-polarised): from 32 s (14 atoms, 6×6×6 k-mesh) to 2.3 min (28 atoms, 108 k-points) on 16 vCPUs (AMD EPYC), summing to 38 min.", "PBEsol+U single point, 2 runs (14 atoms, spin-polarised): 14 s (4×4×4 k-mesh) and 15 s (6×6×6 k-mesh) on 4 vCPUs (AMD EPYC).", "PBEsol+U relaxation (14 atoms, 4×4×4 k-mesh, spin-polarised, 5 steps): 17 s on 4 vCPUs (AMD EPYC).", "PBEsol+U single point with band energies, 2 runs (14 atoms, 6×6×6 k-mesh, spin-polarised): 27 s (bands at 32 k-points) and 32 s (bands at 21 k-points) on 4 vCPUs (AMD EPYC).", "PBEsol+U DFPT permittivity and Born charges with their ground state (14 atoms, 5×5×5 k-mesh, further k-points of its own for the field's response, spin-polarised): 39 s on 16 vCPUs (AMD EPYC).", "phonopy, phonon spectrum and thermal properties from given force constants (14 atoms): 3 s on 4 vCPUs (AMD EPYC).", "phonopy, phonon density of states from given force constants (14 atoms): 2 s on 4 vCPUs (AMD EPYC).", "phonopy, phonon dispersion from given force constants (14 atoms): 2 s on 4 vCPUs (AMD EPYC).", "Together these used 10 vCPU-hours."]}}